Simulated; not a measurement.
{"material": "VFe on 4H-SiC(000-1)", "family": "contacts to silicon carbide", "design": {"semiconductor": "4H-SiC", "face": "(000-1)", "contact": "VFe"}, "method": "Our DFT code. The contact is strained by up to 7% to fit the semiconductor's face, in up to eight orientations. For each, the learned potential PET-MAD searches where the two crystals end and how their outer atoms lie. Cells are ranked by its interface energy plus its energy for straining 1 nm of the contact. The lowest four, of those within 0.4 J/m² of the lowest, are relaxed in r²SCAN with PAW at 480 eV. Each alternates semiconductor and contact, with no vacuum and two interfaces, which are searched separately. Unless the face is polar, its barrier is the mean of the two. The electrostatic potential in the semiconductor's middle places the bulk's HSE06 band edges against r²SCAN's Fermi level, and the result is the mean over the cells. A cell's k-mesh is shifted to leave out the zone's centre and its other high-symmetry points, so that r²SCAN's narrow gap holds the Fermi level back less. VASP supplied the edges' small steps from the k-mesh to the true extrema, and the valence edge's rise by spin–orbit coupling.", "check_against_measurements": {"summary": "This method failed its comparison with measurements on such contacts. Against 8 published barriers of cleanly laid or reacted contacts on bare 6H-SiC, it was 0.39 eV off (root mean square), and 0.18 eV too high on average. Seven more, on oxygen-covered 3C-SiC, were 0.71 eV too low. Over all 15, the difference between two contacts was 0.51 eV off, which is worse than the 0.41 eV of predicting none, and had the right sign in only 12 of 23 pairs that differ by 0.2 eV or more. Most compounds, and interface energies, are unchecked. The calculated gaps are 0.11 to 0.14 eV under the measured ones in Hara's thesis (Kyoto University). So these values are this method's, and aren't known to be a real contact's.", "properties": {}}, "no_result": "1 of its 1 cells gave no result, as their electrons didn't reach self-consistency, their distances or energies were impossible, or their runs were lost.", "run_times": ["structure search with the learned potential PET-MAD (181 atoms): 919 s on 16 vCPUs (AMD EPYC).", "r²SCAN relaxation in our DFT code (181 atoms): 6,525 s on 16 vCPUs (Intel Xeon).", "a step, with no result: 12,470 s on 16 vCPUs (AMD EPYC)."]}